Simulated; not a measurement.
{"material": "amorphous In₇₁Si₂₉ oxide", "nominal_atomic_percent": {"In": 26.84, "O": 62.19, "Si": 10.96}, "how_its_cells_were_made": "The learned potential PET-MAD-S 1.6 cooled 6 melts of about 100 atoms (starting temperature 3400 to 4000 K) at 74 to 89 K/ps, with its pressure corrected to DFT's, to 45% of their starting temperature, and then to 300 K in a few ps. VASP, in r²SCAN+rVV10 without spin, then relaxed each glass's atoms and volume at 0 K. Springs kept the hot anions from pairing. So fast a quench leaves more disorder than a real glass has, and the composition may really crystallise or unmix.", "cells": 6, "density": {"method": "The volume that VASP's r²SCAN+rVV10 gave after the learned potential's quench.", "known_error": "It was 4% from the measured density (root mean square) in 45 oxide glasses and dense films.", "g_per_cm3": 5.51}, "thermal_conductivity": {"method": "Calculated by the harmonic theory of Allen and Feldman, in r²SCAN+rVV10 without spin, by our plane-wave PAW DFT code. That relaxed each cell's atoms again at its volume, to 0.003 eV/Å, and found its force constants by perturbation theory, at 500 eV and Γ. They were interpolated to 4×4×4 wavevectors, with the long-ranged forces of the Born charges. A mode's diffusivity sums its couplings to the others by the heat flux, and we gave that sum's delta function a Gaussian's standard deviation of 1.1 to 1.2 meV, which is four spacings of the lower half of the modes. The modes have Bose–Einstein statistics, and the structure is frozen at every temperature. Anharmonicity, the long free paths of sound waves, any electrons' heat and a film's interfaces are left out.", "known_error": "It usually reads low, and it failed its check on films. For about 55 bulk oxide glasses at room temperature, it gave a median 0.8 of the measured value, and 0.65 to 1.1 for eight in ten. About a quarter of those were measured as diffusivities, which we multiplied by our own heat capacities. For 19 oxide and nitride films the median was 0.8 too, but that range was 0.5 to 1.6, and it predicted the changes between one laboratory's films no better than assuming none. In–Zn and In–Ga–Zn oxides read 0.45 to 0.75, and no oxide of Hf or Zr could be checked. Other temperatures are nearly unchecked, and the cold values can be much lower still, as Si₃N₄'s was at 100 K.", "numerical_tests": "In tests on three to fourteen oxide cells each, other k-points, a higher cutoff or HSE06 moved the value at 300 K by under 2%. Twice the atoms moved Al₂O₃'s by 2%, and SiO₂'s by −1 ± 8%. VASP's force constants, with our own sum, agreed within 3% in two cells.", "cautions": ["Some of these results are doubtful; see the notes after them."], "at_300_k_w_per_m_k": 0.649, "its_standard_error_over_the_cells": 0.02, "by_cell_at_300_k_w_per_m_k": {"1": 0.618, "2": 0.681, "3": 0.591, "4": 0.706, "5": 0.613, "6": 0.684}, "thermal_diffusivity_at_300_k_mm2_per_s": 0.285, "by_temperature_w_per_m_k": {"100 K": 0.388, "150 K": 0.495, "200 K": 0.566, "250 K": 0.615, "300 K": 0.649, "400 K": 0.692, "500 K": 0.716, "600 K": 0.731}, "notes_on_the_results": {"cautions": ["In cell 4, some interpolated modes away from Γ are imaginary, and are left out."]}}, "minimum_thermal_conductivity": {"method": "Cahill and Pohl's formula, for comparison, with the speeds of sound from Voigt's averages of VASP's r²SCAN+rVV10 elastic constants. For those a learned potential proposed how the ions follow a strain.", "known_error": "For about 75 oxides and nitrides, the value at 300 K was a median 1.0 times the measured one, and 0.7 to 1.6 for eight in ten. Such cells' Young's moduli average about a fifth under the measured ones, so the speeds are probably a tenth low.", "longitudinal_and_transverse_speeds_km_per_s": [4.87, 2.52], "at_300_k_w_per_m_k": 0.89, "at_high_temperature_w_per_m_k": 0.99}, "thermodynamics": {"method": "Our harmonic sums over the same r²SCAN+rVV10 modes of our DFT code, at constant volume.", "known_error": "They weren't checked against measurements. They leave out anharmonicity, expansion, the glass transition and the configurational entropy.", "heat_capacity_j_per_g_k": {"100 K": 0.183, "150 K": 0.264, "200 K": 0.328, "250 K": 0.376, "300 K": 0.413, "400 K": 0.464, "500 K": 0.494, "600 K": 0.514}, "vibrational_entropy_at_300_k_j_per_k_and_mole_of_atoms": 20.1, "zero_point_energy_mev_per_atom": 74.2}, "vibrations": {"method": "Our sums over the same harmonic r²SCAN+rVV10 modes and Allen–Feldman diffusivities of our DFT code, with the cells pooled. A participation ratio is 1 where all atoms share a mode's energy equally.", "known_error": "They weren't checked against measurements. In four cells of various glasses, VASP's wavenumbers agreed within about 5 cm⁻¹ (root mean square). So small a cell describes the lowest band poorly, and overstates a localised mode's participation ratio.", "columns": ["per cent of the modes", "their mean diffusivity in mm²/s", "per cent of the conductivity at 300 K", "their mean participation ratio at Γ", "per cent of the infrared intensity at Γ, by the Born charges of every cell"], "by_wavenumber_per_cm": {"0 to 100": [10.8, 0.524, 27.0, 0.23, 1.2], "100 to 200": [19.6, 0.381, 34.6, 0.34, 5.8], "200 to 300": [14.8, 0.231, 14.8, 0.36, 9.9], "300 to 400": [11.0, 0.175, 7.4, 0.27, 8.8], "400 to 500": [12.2, 0.196, 7.9, 0.27, 15.7], "500 to 600": [11.3, 0.182, 5.8, 0.24, 13.4], "600 to 700": [5.6, 0.091, 1.2, 0.1, 5.4], "700 to 800": [2.1, 0.033, 0.1, 0.05, 3.3], "800 to 900": [4.6, 0.064, 0.4, 0.08, 12.4], "900 to 1000": [5.2, 0.113, 0.6, 0.1, 14.4], "1000 to 1100": [2.2, 0.086, 0.2, 0.05, 7.1], "1100 to 1200": [0.6, 0.048, 0.0, 0.03, 2.3], "1200 to 1300": [0.1, 0.013, 0.0, 0.01, 0.3]}}, "dielectric_response": {"method": "Perturbation theory in r²SCAN+rVV10 by our DFT code, on a shifted 2×2×2 mesh, with the ions' part from the harmonic modes at Γ. One soft mode can dominate that part in a cell, so these are medians over every cell.", "known_error": "These weren't themselves checked against measurements. In 356 oxide cells both constants were a median 2% above those of a method in VASP, whose static constant erred by about 25% against measured oxides. That one was 1.6 to 1.8 times too high for five of nine films with much La or Zr, and only 0.4 to 0.6 of the four highest measured constants, those of Nb₂O₅, SrTa₂O₆, LaLuO₃ and a bismuth borate.", "electronic_dielectric_constant": 3.65, "static_dielectric_constant": 12.2, "mean_born_charges_e": {"In": 3.22, "O": -1.96, "Si": 3.24}}, "run_times": ["r²SCAN+rVV10 relaxation, perturbation theory with a field and Allen–Feldman sums in our DFT code, 6 runs (98 to 103 atoms): 530 to 757 s each on 16 vCPUs (AMD EPYC)."]}